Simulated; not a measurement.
{"film": "amorphous In–Ga–Zn oxide (In:Ga:Zn = 3:1:1)", "defect": "one F in place of an O", "series": "F atoms in place of O in amorphous In–Ga–Zn oxide (In:Ga:Zn = 3:1:1), from site to site", "method": "Plane-wave PAW DFT in our DFT code, at the one k-point (¼, ¼, ¼) and at the film's own fixed lattice. r²SCAN found the structures, with the middle of a smooth cutoff at 330 eV in the searches and then at 540 eV. HSE06, DD-PBE0 and HISS are single points at those structures, at 510 eV. DD-PBE0 has 1/ε∞ = 0.26 of exact exchange, by the film's calculated ε∞, and HISS is a double range-separated hybrid. An even number of electrons was relaxed without spin, and then tested for a lower magnetic state in r²SCAN, but not in the hybrids. \"HSE06, relaxed\" is no single point, but has each structure converged again in HSE06. At each charge DFT relaxed starting structures about the site. Where a first round of those gave a form of the wanted sort, with an even number of electrons, a learned potential proposed more. The lowest form of that sort was taken, which needn't be the lowest in the cell. Where hops were searched, it then settled, step by step, into any lower minimum that it reaches with its charge kept, either over less than 0.2 eV or, if that minimum is no hop away, by a way no higher than its lowest hop. The film wasn't annealed about it. At +1 it's the ion F⁻ at the chosen O's site, or within 2.5 Å of it. At −1, r²SCAN searched for a form that traps two further electrons on metals, of which one lies within 4.2 Å of that site or of the ion. Where there is none, or the level (+1/−1) lies over the conduction edge, it's a shallow donor as far as this search shows, and any such trap is at most metastable. Its starts had the ion at or beside its site, so that form and level are for an ion that has had no time to diffuse away. Parting into a neutral vacancy and a distant ion is often lower, and is estimated apart, where both were calculated. That adds the vacancy's formation energy to that of the added ion that is its cell's lowest in r²SCAN, with no interaction or barrier. Charge 0 wasn't searched, since all three traps of one electron that we tested gave it to the band in a larger cell. A formation energy has the Fermi level at the same method's conduction edge, counts F from ½F₂ and O from ½O₂ at rest, and has Kumagai and Oba's correction for a charge's images. A level (q/q′) is the Fermi level at which those charges' lowest forms tie. Unless they say otherwise, levels are counted from the same method's conduction edge in the perfect cell, with its atoms at rest, so a positive one is in the band. The valence edge is that cell's highest filled level, and a level under it means that the holes would rather be in the band. Two charges' forms may lie at different places, and what is calculated from both then includes the energy of that move. The edges are from a 2×2×2 mesh through Γ. Electrons that spread over more than a quarter of the atoms are the band's, and give no value. Atoms' charges and spins, lengths and harmonic wavenumbers are r²SCAN's, the last with all but the defect's own atoms held. A free energy adds the ideal gases, those atoms' modes and an O₂'s spin states, less the chosen O's three modes for each O of the film that those atoms include or replace, and no other change in the film's vibrations or edges. To see whether the glass itself had relaxed, each of r²SCAN's forms was undone and relaxed, which can miss a gain. A form one hop away wasn't, and may include one. It's the end of a hop that was recorded, and others may end lower. In, Ga and Zn count as bonded to O, F or N within 2.65, 2.35 and 2.5 Å, and to Cl within 0.35 more. Two anions are bonded within 2.1 Å, or 2.3 with Cl. A metal's count of O leaves out an added O₂. Its bond to O is broken or made if it passes that length by 0.15 Å on both sides. Coordinates are in Å from the middle of the defect's anions, or from the O that has most of a lone hole, as are a form's distances to the chosen site and to other forms. The film's change leaves out any atom that is added or taken out, with its bonds.", "film's_making": "The film is modelled by 8 cubic, periodic and stoichiometric cells of 168 atoms, with no surface and no hydrogen of their own. A learned potential cooled each from a melt, at 10 K/ps from 1,900 to 700 K, at no pressure. r²SCAN relaxed the cells to zero pressure, though a cube keeps a shear stress of about 1 GPa, and aged them: it put a vacancy (neutral, and +2) or a proton at each O, or a hydride beside each metal atom, relaxed, undid that and relaxed again, and kept any form that was over 0.04 eV lower with no O–O or metal–metal bond. A wider search can still find lower ones. A sputtered or ALD film isn't made so, and its structure may differ.", "known_errors": "At 30 sites of ten such defects in three compositions, r²SCAN's search was repeated with up to twice the starts and other random shakes. Of their 55 forms, 51 kept their energy within 0.05 eV. The other four differed by 0.3 to 0.5 eV (20 to 35% of r²SCAN's mean gap), two each way, so a search can miss a lower form. The two that fell were among the five traps beside F or Cl, so the level (+1/−1) may well be too high, there by 0.15 eV. In cells four times as large, relaxed again in r²SCAN at the lower cutoff and with no new search, 55 formation energies moved by 0.13 eV, and 39 levels by 0.12 (root mean squares; both about 9% of that gap). Those of charged added O, of two holes and of two trapped electrons moved by up to 0.5. At the same structures, 16 r²SCAN levels differed in VASP by 0.04 eV, and 47 formation energies by 0.08 (root mean squares; 3 and 6% of that gap). From each method's conduction edge, 27 two-electron levels of added O, and of N, F or Cl in an O's place, lay on average 0.60 eV higher in r²SCAN than in the RPA with G₀W₀'s edge, and 0.42 higher in HSE06 (20 and 14% of G₀W₀'s gap). DD-PBE0's and HISS's differed from the RPA's by 2 and 4% of it (root mean squares).", "lab_check": "No energy or level of this defect in an amorphous film was compared with a measurement, so those and their trends with composition are unchecked. In crystals, the enthalpies of making ZnF₂ and GaF₃ from their metals' oxides and F₂, with O₂ given off, were compared with measured ones, at 298 K and with r²SCAN's harmonic modes. HSE06's were 2.5% off (0.05 eV for each F; a root mean square), within our bar of 0.2 eV, r²SCAN's and DD-PBE0's 3%, and HISS's 6%. In crystalline In₂O₃ and ZnO, r²SCAN's search found no form that traps further electrons. That agrees with measured films of In₂O₃ and (Mg,Zn)O, in which F is a shallow donor, though most of their F gives no carrier. HSE06's gap of amorphous InGaZnO₄ is 21% under measured ones, and DD-PBE0's and HISS's are 8 to 9% over.", "cell": {"atoms": "In42 Ga14 Zn14 O98", "side_Å": 13.07, "film's_density_g/cm³": 6.27}, "site": "cell 5, site 107 (In3Zn), an O that was chosen at random, apart from its cell's others", "that_O_in_the_perfect_film": {"its_metals_(and_how_many_O_each_has)": "Zn at 2.07 Å (4 O), In at 2.12 Å (6 O), In at 2.16 Å (6 O), In at 2.22 Å (5 O)", "Bader_charge_e": -1.29, "electron's_potential_energy_over_the_mean_at_O_eV": -0.2, "atoms_within_3.5_Å_of_it_xyz": "O 0.00 0.00 0.00; Zn 0.08 1.96 -0.66; In -0.96 0.03 1.89; In -1.46 -1.19 -1.06; In 1.83 -1.18 -0.41; O 0.62 -1.72 -2.06; O -2.70 -0.68 0.69; O 1.39 1.52 -2.11; O -1.45 2.07 1.60; Zn 2.25 1.21 1.59; O 0.96 0.43 2.87; O -1.44 0.25 -2.72; O 1.17 2.79 0.82; O 3.10 0.49 -0.01; O 1.94 -2.11 1.53; O -0.99 -3.17 -0.37; O -0.63 -2.14 2.69"}, "cell's_gap_eV": {"r²SCAN": 1.24, "HSE06": 2.33, "DD-PBE0": 3.11, "HISS": 3.23, "HSE06, relaxed": 2.39}, "calculated_static_permittivity_in_the_correction": 13.9, "charges": [{"charge": "+1", "starting_structures": "25", "it_is": "a fluoride ion", "its_anions": [{"atom": "F", "its_metals_(and_how_many_O_each_has)": "In at 2.18 Å (5 O), In at 2.26 Å (5 O), Zn at 2.36 Å (3 O), In at 2.63 Å (5 O)", "Bader_charge_e": -0.8}], "from_the_chosen_site_Å": 0.01, "film's_change": {"furthest_move": "In by 0.47 Å", "bonds_made": "1 Zn–O"}, "atoms_within_3.5_Å_xyz": "F 0.00 0.00 0.00; In -1.02 0.02 1.92; In -1.53 -1.27 -1.07; Zn 0.12 2.23 -0.77; In 2.02 -1.59 -0.55; O 0.54 -1.70 -2.02; O -2.65 -0.65 0.66; Zn 2.23 1.10 1.46; O -1.43 2.05 1.54; O 1.35 1.57 -2.12; O 0.91 0.45 2.80; O -1.45 0.24 -2.66; O 3.03 0.30 -0.12; O 1.19 2.78 0.78; O 2.01 -2.10 1.52; O -0.98 -3.19 -0.36; O -0.61 -2.14 2.68", "its_own_atoms'_wavenumbers_cm⁻¹": [357, 280, 154], "formation_energy_eV": {"r²SCAN": -1.14, "HSE06": -0.89, "DD-PBE0": -0.54, "HISS": -0.46, "HSE06, relaxed": -0.86}, "of_which_the_images'_correction_in_r²SCAN_eV": 0.09, "to_add_for_a_free_energy_eV": {"against": "1 bar of F₂ and 0.2 bar of O₂", "100 °C": -0.08, "250 °C": -0.11, "400 °C": -0.14}}, {"charge": "−1", "starting_structures": "31, of which 31 shared their charge with a band, or had no bond to hold it", "no_form": "r²SCAN found none here, and the hybrids weren't tried."}], "levels_from_the_conduction_edge_eV": "None was found: in r²SCAN no form kept further electrons at the defect, so there it's probably a shallow donor.", "formation_energy_of_this_site's_bare_vacancy,_before_any_settling_elsewhere,_by_charge_eV": {"+2": {"r²SCAN": 3.69, "HSE06": 3.91, "DD-PBE0": 4.64, "HISS": 5.08, "HSE06, relaxed": 3.95}, "0": {"r²SCAN": 3.98, "HSE06": 3.86, "DD-PBE0": 3.92, "HISS": 4.45, "HSE06, relaxed": 3.83}}, "energy_of_filling_it_from_½F₂,_with_electrons_at_the_conduction_edge_eV": {"from charge 0 to +1": {"r²SCAN": -5.12, "HSE06": -4.75, "DD-PBE0": -4.47, "HISS": -4.91, "HSE06, relaxed": -4.69}, "from charge +2 to +1": {"r²SCAN": -4.84, "HSE06": -4.8, "DD-PBE0": -5.18, "HISS": -5.54, "HSE06, relaxed": -4.81}}, "if_it_parts_into_that_vacancy_and_a_distant_ion": {"added_ions_compared_in_this_cell": 2, "formation_energy_of_the_lowest_at_−1_eV": {"r²SCAN": -3.48, "HSE06": -3.38, "DD-PBE0": -3.74, "HISS": -4.0, "HSE06, relaxed": -3.4}, "its_sum_with_the_neutral_vacancy's_eV": {"r²SCAN": 0.5, "HSE06": 0.48, "DD-PBE0": 0.18, "HISS": 0.46, "HSE06, relaxed": 0.42}, "level_(+1/−1)_with_that_sum,_from_the_conduction_edge_eV": {"r²SCAN": 0.82, "HSE06": 0.69, "DD-PBE0": 0.36, "HISS": 0.46, "HSE06, relaxed": 0.64}, "note": "The bare vacancy is shallow in r²SCAN, so the band may take its electrons."}, "note_on_the_runs": "A run of rough relaxations has up to four, with the time of all and the steps of the longest.", "run_times": ["rough r²SCAN relaxations of a search, in our DFT code, 17 runs (168 atoms): 92 to 2,904 s each on 4 vCPUs (AMD EPYC, Intel Xeon).", "relaxations with a learned potential, and not DFT (168 atoms): 5 s on one shared H100.", "r²SCAN relaxation and single point, in our DFT code, 2 runs (168 atoms): 250 to 273 s each on 8 vCPUs (AMD EPYC).", "single points in HSE06, DD-PBE0, HISS, with the search for lower states, in our DFT code (168 atoms): 72 s on one H100.", "HSE06 relaxation and single point, in our DFT code (168 atoms): 29 s on one H100.", "r²SCAN force constants by finite differences, in our DFT code, 2 runs (168 atoms): 234 to 237 s each on 8 vCPUs (AMD EPYC).", "the molecule F₂ in each method, with its modes, in our DFT code (2 atoms): 148 s on 8 vCPUs (AMD EPYC).", "the molecule O₂ in each method, in our DFT code (2 atoms): 46 s on one H200.", "rough r²SCAN relaxations of a search, in our DFT code (168 atoms): 42 s on 8 vCPUs (AMD EPYC).", "single points in HSE06, DD-PBE0, HISS, with the search for lower states, in our DFT code (168 atoms): 41 s on one H200.", "HSE06 relaxation and single point, in our DFT code (168 atoms): 20 s on one H200.", "single points in r²SCAN, HSE06, DD-PBE0, HISS, with the search for lower states, in our DFT code (168 atoms): 120 s on one H200.", "single points in HSE06, with the search for lower states, in our DFT code (168 atoms): 38 s on one H200."]}